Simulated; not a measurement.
{"stack_from_the_bottom_up": "Ru(0001) | ScAl(110)", "subject": "The electrical resistance and the adhesion of a clean, sharp join of two conductors, as at the floor of a via in a chip's wiring.", "series": ["Sharp joins with Ru(0001) (what changes is the other conductor, and with it the match of the lattices)", "Sharp joins with ScAl(110) (what changes is the other conductor, and with it the match of the lattices)"], "method": {"structure": "Plane-wave PAW r²SCAN in our DFT code, at 0 K, with a smooth cutoff centred on 450 eV and no spin–orbit coupling. The slab has 90 atoms and 64 Å², with vacuum beyond it and a dipole correction. Its crystals share one plane lattice, at which each bulk was relaxed along the normal. Each lead's outer planes keep that bulk's spacing, and the upper ones move as one block. The rest was relaxed with 12 k-points in the plane and 0.2 eV of Gaussian smearing, without spin.", "search": "The learned potentials PET-MAD-XS and PET-MAD proposed forms, in 360 relaxations and short anneals. Those varied each crystal's translation and twin, and the number of each lead's atoms at its face (by whole formula units), which come from or go to its bulk. 2 of 2 independent searches ended within 0.01 J/m² of PET-MAD's lowest. r²SCAN relaxed 4 forms, and the lowest that kept both leads' crystals whole is given. The faces, their terminations and orientation, and the repeat were chosen, and not searched. The interfaces were kept sharp, so mixing and reaction weren't tried.", "resistance": "Landauer transmission at zero bias between two semi-infinite perfect crystals, from plane-wave PAW DFT in our DFT code, in r²SCAN, PBEsol and LAK (the meta-GGA of Lebeda, Aschebrock and Kümmel), all on one structure. The junction's potential comes from a slab of 172 atoms, with about 15 Å or more of each crystal, k-points that span 38 Å or more, a Gaussian smearing of 0.1 eV and no search for lower electronic states. Each crystal's potential comes from a bulk run of its own. The plane waves fade out smoothly around 450 eV in r²SCAN, 360 eV in PBEsol and 570 eV in LAK. The conductance per area, G, is averaged over the electrons' energies at 300 K, with the atoms at rest, and is summed over 82 inequivalent k-points in r²SCAN, on a fixed mesh of 20×8. With G₁ and G₂ the perfect crystals' ballistic conductances, the specific resistance is 1/G − (1/G₁ + 1/G₂)/2, a formula that takes the arriving electrons' directions to be randomised. 1 fΩ m² is 10⁻¹⁵ Ω m².", "adhesion": "The work of adhesion parts two materials. A bare lead is left with a perfect, pure face, for which any atoms come from or go to its bulk. Each half keeps the stack's plane lattice, and was shaken and relaxed by r²SCAN, with no search for reconstructions. The energies are single points with 28 k-points and 0.15 eV of smearing, extrapolated to none, each with a search for lower electronic states, which tries other magnetic orders in r²SCAN only. PBEsol and RPBE use r²SCAN's structures, scaled evenly to their own mean volume of the two leads."}, "checks_and_errors": {"resistance": "This method missed its lab check. On sharp joins of 27 pairs of elemental metals, the main method differed from the resistances measured in cold, mostly sputtered multilayers by a factor of 1.8 on average, with 16 too high, and several off by over threefold. A magnet counted by a quarter of the sum of its two spins' resistances. Without the 4 pairs that mix most in those samples the mean factor was 1.6. Where two pairs' measurements differ by over 75%, it ordered them rightly 83% of the time. Through a layer of h-BN it was many orders of magnitude under the one measurement, whose transferred sheet may not have been in clean contact. We found no usable measurement for a conducting liner, a residue or a compound's join. As a second code, SIESTA with TBtrans repeated 88 of our smaller junctions in PBEsol, on the same structures and by the same formula. Of those, 53 had a liner or residue, and 81 were drawn at random. It gave no result on 2 more. It hadn't finished 2 more. Our DFT code's whole resistance differed from SIESTA's by a median 1.9%, and by at most 17%.", "adhesion": "Works of adhesion missed our lab check, on 12 similar pairs, nearly all with Cu. Clean cells at 0 K differed from the measurements, most of which were made hot, by 99% of their size on average (10 too high).", "our_tests_of_these_stacks": "In 12 stacks, longer leads with refined k-points moved the resistance by under 4%, but by 9% through graphene. In eight, denser k-points moved the work by under 1%. Relaxing 4 Å more of each lead moved the work by up to 3%, and the resistance by up to 4% in six joins and by 5, 9 and 21% through three crystalline films. In 12 joins drawn at random, a search of twice the effort from another seed found a form over 0.01 J/m² lower once, by 0.02 J/m². Another orientation can change both values far more. ", "limits": "A real join is often rough, mixed or contaminated. A small repeat has no widely spaced misfit dislocations, and fixes the crystals' orientation and strain."}, "layers_in_r²SCAN": {"lower Ru": {"crystal": "hcp", "surface_cells": 10, "principal_strains_in_the_plane_percent": [0.9, -0.1], "strain_along_the_normal_percent": -0.2}, "upper ScAl": {"crystal": "CsCl type", "surface_cells": 4, "principal_strains_in_the_plane_percent": [0.1, -0.9], "strain_along_the_normal_percent": -0.1, "least_angle_between_its_closest_rows_and_those_of_the_crystal_below_deg": 6}, "atoms_added_to_the_lower_and_the_upper_lead's_perfect_face": [0, 0]}, "resistance": {"by_method": {"r²SCAN": {"specific_resistance_fOhm_m2": 2.77, "conductance_per_fOhm_m2": 0.2292, "perfect_crystal's_ballistic_conductance_per_fOhm_m2": {"lower Ru": 1.67, "upper ScAl": 0.385}, "percent_of_channels_reflected": {"lower Ru": 86.3, "upper ScAl": 40.5}, "percent_that_must_reflect_for_want_of_a_channel_at_the_same_wavevector_of_this_cell": {"lower Ru": 77.0, "upper ScAl": 0.0}, "change_in_the_resistance_on_every_other_k_point_percent": 2.1}, "PBEsol": {"specific_resistance_fOhm_m2": 2.73, "conductance_per_fOhm_m2": 0.2311, "perfect_crystal's_ballistic_conductance_per_fOhm_m2": {"lower Ru": 1.66, "upper ScAl": 0.386}, "percent_of_channels_reflected": {"lower Ru": 86.1, "upper ScAl": 40.1}, "percent_that_must_reflect_for_want_of_a_channel_at_the_same_wavevector_of_this_cell": {"lower Ru": 77.0, "upper ScAl": 0.0}, "change_in_the_resistance_on_every_other_k_point_percent": 1.4}, "LAK": {"specific_resistance_fOhm_m2": 2.88, "conductance_per_fOhm_m2": 0.2219, "perfect_crystal's_ballistic_conductance_per_fOhm_m2": {"lower Ru": 1.68, "upper ScAl": 0.376}, "percent_of_channels_reflected": {"lower Ru": 86.8, "upper ScAl": 41.0}, "percent_that_must_reflect_for_want_of_a_channel_at_the_same_wavevector_of_this_cell": {"lower Ru": 78.0, "upper ScAl": 0.0}, "change_in_the_resistance_on_every_other_k_point_percent": 1.0}}, "range_across_methods_as_percent_of_their_mean": 5.4, "what_it_adds_to_a_via_of_10_by_10_nm_in_r²SCAN_ohm": 27.7, "specific_resistance_if_the_join_scattered_every_electron_at_random_from_r²SCAN's_leads_fOhm_m2": 1.6}, "adhesion": {"lower Ru | upper ScAl": {"work_of_adhesion_J_m2": {"r²SCAN": 4.12, "PBEsol": 4.32, "RPBE": 3.5}, "work_functions_of_the_parted_faces_in_r²SCAN_eV": {"lower half": 4.94, "upper half": 3.66}}}, "with_copper_for_comparison": {"Cu(111) | Ru(0001)": {"specific_resistance_fOhm_m2": {"r²SCAN": 1.05, "PBEsol": 1.06, "LAK": 1.04}, "work_of_adhesion_J_m2": {"r²SCAN": 3.33, "PBEsol": 3.56, "RPBE": 2.57}}, "Cu(111) | ScAl(110)": {"specific_resistance_fOhm_m2": {"r²SCAN": 2.77, "PBEsol": 2.72, "LAK": 2.89}, "work_of_adhesion_J_m2": {"r²SCAN": 2.66, "PBEsol": 2.83, "RPBE": 2.07}}}, "bonds_and_charges_in_r²SCAN": {"lower Ru | upper ScAl": {"spacing_of_the_two_first_layers_A": 2.18, "their_ranges_of_heights_A": [0.09, 0.15], "pairs_of_the_two_materials": {"Ru-Al": {"shortest_A": 2.51, "within_3.19_A": {"per_nm2": 18.8, "mean_A": 2.65}}, "Ru-Sc": {"shortest_A": 2.62, "within_3.48_A": {"per_nm2": 21.9, "mean_A": 2.87}}}, "atoms_at_the_interface": {"lower Ru": {"Ru": {"atoms": 10, "mean_bader_charge_e": -0.6}}, "upper ScAl": {"Sc": {"atoms": 4, "mean_bader_charge_e": 1.38}, "Al": {"atoms": 4, "mean_bader_charge_e": 0.12}}}}, "the leads' deeper relaxed planes": {"lower Ru": {"Ru": {"atoms": 20, "mean_bader_charge_e": 0.01}}, "upper ScAl": {"Sc": {"atoms": 8, "mean_bader_charge_e": 1.28}, "Al": {"atoms": 8, "mean_bader_charge_e": -1.29}}}, "net_bader_charge_e_per_nm2": {"lower Ru": -9.2, "upper ScAl": 9.2}}, "structure": {"about": "The relaxed slab. Its first 20 atoms and its next 16 are perfect crystal, which the lower and the upper lead continue.", "cell_A": [[4.7251, 0.0, 0.0], [0.0, 13.5012, 0.0], [0.0, 0.0, 34.0]], "atoms_A": [["Ru", 0.002, 0.0, 8.627], ["Ru", 2.364, 1.35, 8.627], ["Ru", 0.002, 2.7, 8.627], ["Ru", 2.364, 4.05, 8.627], ["Ru", 0.002, 5.4, 8.627], ["Ru", 2.364, 6.751, 8.627], ["Ru", 0.002, 8.101, 8.627], ["Ru", 2.364, 9.451, 8.627], ["Ru", 0.002, 10.801, 8.627], ["Ru", 2.364, 12.151, 8.627], ["Ru", 3.936, 12.151, 6.5], ["Ru", 1.573, 0.0, 6.5], ["Ru", 3.936, 1.35, 6.5], ["Ru", 1.573, 2.7, 6.5], ["Ru", 3.936, 4.05, 6.5], ["Ru", 1.573, 5.4, 6.5], ["Ru", 3.936, 6.751, 6.5], ["Ru", 1.573, 8.101, 6.5], ["Ru", 3.936, 9.451, 6.5], ["Ru", 1.573, 10.801, 6.5], ["Sc", 0.35, 4.054, 24.423], ["Sc", 0.35, 0.679, 24.423], ["Sc", 0.35, 10.805, 24.423], ["Sc", 0.35, 7.43, 24.423], ["Al", 2.713, 5.742, 24.423], ["Al", 2.713, 2.367, 24.423], ["Al", 2.713, 12.493, 24.423], ["Al", 2.713, 9.117, 24.423], ["Sc", 2.713, 4.054, 26.803], ["Sc", 2.713, 0.679, 26.803], ["Sc", 2.713, 10.805, 26.803], ["Sc", 2.713, 7.43, 26.803], ["Al", 0.35, 5.742, 26.803], ["Al", 0.35, 2.367, 26.803], ["Al", 0.35, 12.493, 26.803], ["Al", 0.35, 9.117, 26.803], ["Ru", 3.873, 12.163, 14.956], ["Ru", 1.542, 13.453, 14.968], ["Ru", 3.974, 1.339, 14.98], ["Ru", 1.623, 2.662, 14.984], ["Ru", 4.065, 4.048, 15.051], ["Ru", 1.622, 5.439, 14.984], ["Ru", 3.973, 6.758, 14.979], ["Ru", 1.54, 8.147, 14.97], ["Ru", 3.873, 9.436, 14.957], ["Ru", 1.462, 10.8, 15.012], ["Ru", 4.717, -0.003, 12.851], ["Ru", 2.378, 1.346, 12.882], ["Ru", 0.024, 2.699, 12.886], ["Ru", 2.405, 4.05, 12.923], ["Ru", 0.024, 5.401, 12.886], ["Ru", 2.377, 6.754, 12.881], ["Ru", 4.717, 8.104, 12.852], ["Ru", 2.326, 9.459, 12.875], ["Ru", 4.699, 10.801, 12.856], ["Ru", 2.326, 12.141, 12.874], ["Ru", 3.924, 12.148, 10.755], ["Ru", 1.574, 0.002, 10.755], ["Ru", 3.94, 1.354, 10.758], ["Ru", 1.585, 2.704, 10.766], ["Ru", 3.948, 4.05, 10.769], ["Ru", 1.584, 5.395, 10.766], ["Ru", 3.939, 6.745, 10.758], ["Ru", 1.573, 8.097, 10.755], ["Ru", 3.923, 9.452, 10.755], ["Ru", 1.561, 10.8, 10.748], ["Sc", 2.567, 4.055, 17.213], ["Sc", 2.697, 0.703, 17.247], ["Sc", 2.851, 10.804, 17.234], ["Sc", 2.701, 7.407, 17.248], ["Al", 0.271, 5.729, 17.107], ["Al", 0.269, 2.38, 17.107], ["Al", 0.419, 12.503, 17.097], ["Al", 0.421, 9.108, 17.097], ["Sc", 0.308, 4.054, 19.611], ["Sc", 0.333, 0.687, 19.605], ["Sc", 0.36, 10.805, 19.601], ["Sc", 0.334, 7.422, 19.605], ["Al", 2.687, 5.727, 19.686], ["Al", 2.687, 2.382, 19.686], ["Al", 2.703, 12.493, 19.681], ["Al", 2.703, 9.117, 19.681], ["Sc", 2.709, 4.054, 22.053], ["Sc", 2.714, 0.68, 22.047], ["Sc", 2.718, 10.805, 22.047], ["Sc", 2.714, 7.429, 22.047], ["Al", 0.35, 5.743, 22.011], ["Al", 0.35, 2.366, 22.011], ["Al", 0.354, 12.493, 22.006], ["Al", 0.354, 9.117, 22.006]]}, "run_times": ["r²SCAN relaxation of a bulk crystal, in our DFT code (2 atoms): 7 s on 8 vCPUs (AMD EPYC).", "r²SCAN relaxation of a bulk crystal, in our DFT code (2 atoms): 6 s on 16 vCPUs (AMD EPYC).", "r²SCAN relaxation of the bulk crystals on their common plane lattice, in our DFT code (2 atoms): 22 s on 16 vCPUs (AMD EPYC).", "search for the stack's forms with the learned potentials PET-MAD-XS and PET-MAD, 2 runs (90 atoms): 279 to 280 s each on 16 vCPUs (AMD EPYC, Intel Xeon).", "r²SCAN relaxation of the stack, in our DFT code, 4 runs (89 to 90 atoms): 401 to 658 s each on 16 vCPUs (Intel Xeon).", "r²SCAN single point of a strained bulk crystal, in our DFT code (2 atoms): 31 s on 16 vCPUs (Intel Xeon).", "r²SCAN single point, in our DFT code, 3 runs (40 to 90 atoms): 400 to 2,190 s each on 16 vCPUs (AMD EPYC, AMD EPYC 9R45, Intel Xeon).", "r²SCAN relaxation of one of the parted halves, in our DFT code, 2 runs (40 to 50 atoms): 53 to 56 s each on 16 vCPUs (AMD EPYC, AMD EPYC 9R45).", "PBEsol relaxation of a bulk crystal, in our DFT code (2 atoms): 10 s on 8 vCPUs (AMD EPYC).", "PBEsol relaxation of a bulk crystal, in our DFT code (2 atoms): 7 s on 16 vCPUs (AMD EPYC).", "PBEsol single point, in our DFT code, 3 runs (40 to 90 atoms): 95 to 1,199 s each on 16 vCPUs (AMD EPYC, Intel Xeon).", "RPBE relaxation of a bulk crystal, in our DFT code (2 atoms): 7 s on 8 vCPUs (AMD EPYC).", "RPBE relaxation of a bulk crystal, in our DFT code (2 atoms): 7 s on 16 vCPUs (AMD EPYC).", "RPBE single point, in our DFT code, 3 runs (40 to 90 atoms): 112 to 1,300 s each on 16 vCPUs (AMD EPYC, Intel Xeon).", "r²SCAN transmission in our DFT code (172 atoms): 86 s on one H100.", "PBEsol transmission in our DFT code (172 atoms): 75 s on one H100.", "LAK transmission in our DFT code (172 atoms): 103 s on one H100."]}